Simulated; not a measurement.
{"formula": "Al3RhS6", "space_group": "R-3", "property": "electronic permittivity and Born charges", "method": {"name": "HSE06 perturbation theory, with the ions held, on the structure from r²SCAN", "program": "dft", "known_error": "In our tests of HSE06 on 19 crystals without moments, the electronic permittivity was typically 2% from the measured one, and at worst 35% too low."}, "notes": ["The indices and the reflectance, at normal incidence, hold well below the gap and above the vibrations, and the polarisability is by Clausius and Mossotti's relation. A single permittivity is a mean over directions, and the single index and the reflectance follow from the mean electronic permittivity. The principal indices are listed lowest first, and the birefringence is their spread.", "Tensors have x along a and y in the plane of a and b, and a Born tensor is that of the atom at its site's listed position, with a row for each direction of the field. An element's sites are numbered in the structure's order.", "The structure's stability wasn't tested in HSE06.", "The remaining notes are on the crystal's structure and ground state.", "The gap in r²SCAN is typically 20 to 30% too narrow, by our tests."], "caution": "Some of these results are doubtful; see the notes after them.", "structure": {"cell": {"a": 6.007, "c": 16.823}, "sites": [["Al", "3a", 0, 0, 0], ["Al", "6c", 0, 0, 0.3194], ["Rh", "3b", 0, 0, 0.5], ["S", "18f", 0.0122, 0.3204, 0.5883]], "relaxed_in": "r²SCAN", "starting_structure": "a calculated one from the Alexandria database"}, "values": {"electronic_permittivity": 8.37, "refractive_index": 2.89, "principal_refractive_indices": [2.769, 2.769, 3.126], "birefringence": 0.357, "reflectance_below_the_gap": 0.236, "electronic_polarisability_Å3_per_formula_unit": 29.7, "electronic_permittivity_tensor": [[7.66, 0, 0], [0, 7.66, 0], [0, 0, 9.77]], "born_charges_e": [{"site": "Al1", "mean": 3.71, "tensor": [[3.84, -1.34, 0], [1.34, 3.84, 0], [0, 0, 3.45]]}, {"site": "Al2", "mean": 3.26, "tensor": [[3.36, 0.67, 0], [-0.67, 3.36, 0], [0, 0, 3.06]]}, {"site": "Rh", "mean": 1.22, "tensor": [[0.79, -0.16, 0], [0.16, 0.79, 0], [0, 0, 2.09]]}, {"site": "S", "mean": -1.91, "tensor": [[-1.85, 0.37, 0.19], [0.32, -1.93, -0.6], [0.21, -0.83, -1.94]]}]}, "ground_state": {"method": "r²SCAN", "program": "dft", "energy_above_hull_meV_per_atom": 81, "magnetic_order": "none"}, "notes_on_the_results": {"notes": ["Where the gap without exact exchange is narrow or closed, as it is here, HSE06's electronic permittivity can be far off."]}, "run_times": {"this_property": ["HSE06 single point (10 atoms, 4×4×4 k-mesh): 14 s on 16 vCPUs (Intel Xeon).", "HSE06 DFPT permittivity and Born charges with their ground state (10 atoms, 4×4×4 k-mesh, further k-points of its own for the field's response): 58 s on 16 vCPUs (Intel Xeon).", "Together these used 19 vCPU-minutes."]}}